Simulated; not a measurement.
{"formula": "Cs2La2ZrSe6", "space_group": "C2/m", "property": "electric field gradients and quadrupole couplings", "method": {"name": "r²SCAN+rVV10", "program": "dft", "known_error": "In our tests on 74 crystals, 83 quadrupole couplings of various elements lay typically 10% from the measured ones, and within 25% four times in five, though small ones can be far off."}, "notes": ["The gradients are for atoms at rest. Vzz is the tensor's principal value of largest size. A coupling is the size of eQVzz/h, for the isotope's tabulated quadrupole moment Q (Stone, IAEA, INDC(NDS)-0833, 2021). A site's number counts its element's sites in the structure's order.", "The remaining notes are on the crystal's structure and ground state.", "The gap in r²SCAN+rVV10 is typically 20 to 30% too narrow, by our tests."], "caution": "Some of these results are doubtful; see the notes after them.", "structure": {"cell": {"a": 7.393, "b": 12.658, "c": 8.8, "beta": 106.87}, "sites": [["Cs", "4g", 0, 0.1729, 0], ["La", "4h", 0, 0.3336, 0.5], ["Zr", "2c", 0, 0, 0.5], ["Se", "4i", 0.2389, 0, 0.3152], ["Se", "8j", 0.2179, 0.1524, 0.6859]], "relaxed_in": "r²SCAN+rVV10", "starting_structure": "a calculated one from the Alexandria database"}, "values": {"sites": {"Cs": {"Vzz_1e21_V_per_m2": -10.2, "asymmetry": 0.2, "isotope": "133Cs", "quadrupole_coupling_size_MHz": 0.846, "highest_NQR_line_MHz": 0.181}, "La": {"Vzz_1e21_V_per_m2": 4.9, "asymmetry": 0.02, "Vzz_axis": "at 61° to its shortest bond (to Se)", "isotope": "139La", "quadrupole_coupling_size_MHz": 24.4, "highest_NQR_line_MHz": 5.23}, "Zr": {"Vzz_1e21_V_per_m2": 0.64, "asymmetry": 0.83, "isotope": "91Zr", "quadrupole_coupling_size_MHz": 2.73, "highest_NQR_line_MHz": 0.742}, "Se1": {"Vzz_1e21_V_per_m2": 4.08, "asymmetry": 0.21}, "Se2": {"Vzz_1e21_V_per_m2": 4.46, "asymmetry": 0.19}}}, "ground_state": {"method": "r²SCAN+rVV10", "program": "dft", "energy_above_hull_meV_per_atom": 42, "magnetic_order": "none"}, "notes_on_the_results": {"notes": ["Where the asymmetry is near 1, Vzz's sign and axis say little."]}, "run_times": {"this_property": ["r²SCAN+rVV10 single point with electric field gradients (11 atoms, 100 k-points): 17 s on 16 vCPUs (Intel Xeon)."]}}